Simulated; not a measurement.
{"formula": "TaPdPt6", "space_group": "P4/mmm", "property": "electric field gradients and quadrupole couplings", "method": {"name": "r²SCAN", "program": "our DFT code", "known_error": "These runs use's own PAW data, which differ from the ground state's."}, "notes": ["The gradients are for atoms at rest. Vzz is the tensor's principal value of largest size. A coupling is the size of eQVzz/h, for the isotope's tabulated quadrupole moment Q (Stone, IAEA, INDC(NDS)-0833, 2021). A site's number counts its element's sites in the structure's order.", "Spin–orbit coupling is left out, which can move the gradients at and beside Ta and Pt. In our tests it moved some heavy elements' by next to nothing, and Bi's in Bi₂Se₃ by over half."], "caution": "Some of these results are doubtful; see the notes after them.", "structure": {"cell": {"a": 5.598, "c": 3.923}, "sites": [["Ta", "1a", 0, 0, 0], ["Pd", "1c", 0.5, 0.5, 0], ["Pt", "2f", 0, 0.5, 0], ["Pt", "4k", 0.2453, 0.2453, 0.5]], "relaxed_in": "r²SCAN", "starting_structure": "a guess, made by putting other elements into another crystal's structure, and relaxing or resizing it with learned potentials"}, "values": {"sites": {"Ta": {"Vzz_1e21_V_per_m2": -6.69, "asymmetry": 0.0, "isotope": "181Ta", "quadrupole_coupling_size_MHz": 512, "highest_NQR_line_MHz": 110}, "Pd": {"Vzz_1e21_V_per_m2": -1.7, "asymmetry": 0.0, "isotope": "105Pd", "quadrupole_coupling_size_MHz": 27.1, "highest_NQR_line_MHz": 8.13}, "Pt1": {"Vzz_1e21_V_per_m2": 7.57, "asymmetry": 0.49, "Vzz_axis": "at right angles to c (towards a neighbouring Ta)"}, "Pt2": {"Vzz_1e21_V_per_m2": -1.63, "asymmetry": 0.45, "Vzz_axis": "at right angles to c"}}}, "ground_state": {"method": "r²SCAN", "program": "our DFT code", "energy_above_hull_meV_per_atom": 0, "magnetic_order": "none"}, "notes_on_the_results": {"notes": ["By Löwdin's projections in our DFT code, Pt1's d orbitals hold 8.94 electrons, and dxy + dx²−y² − (dxz + dyz)/2 − dz² is +0.06, with z along the axis of Vzz; Pt2's d orbitals hold 8.94 electrons, and dxy + dx²−y² − (dxz + dyz)/2 − dz² is +0.02, with z along the axis of Vzz. These counts move charge from anions to cations, so they compare only between sites with like neighbours, and to about 0.03 electron. A positive imbalance makes Vzz more positive, but uneven p orbitals, which aren't counted, often outweigh it.", "The gradient at Pd, Pt1 and Pt2 is what is left of large parts that cancel. In our repeats of gradients over 0.3 × 10²¹ V/m² that passed our other checks, our DFT code's and VASP's sizes differed by over a quarter at 3 of 36 sites of Pd.", "At Ta and Pd, a coarser mesh of k-points may change the gradient by up to a quarter, or by 0.04 × 10²¹ V/m² where it is small.", "We haven't compared a gradient at Pt1 and Pt2 with measurement, so the known error doesn't cover it."]}, "run_times": {"this_property": ["Our DFT code, r²SCAN single point with electric field gradients (8 atoms, 3,328 k-points): 75 s on 4 vCPUs (Intel Xeon).", "Our DFT code, r²SCAN single point with electric field gradients on a coarser k-mesh as a check (8 atoms, 1,408 k-points): 75 s on 4 vCPUs (Intel Xeon).", "Our DFT code, r²SCAN single point (8 atoms, 700 k-points): 25 s on 4 vCPUs (AMD EPYC).", "Together these used 12 vCPU-minutes."]}}